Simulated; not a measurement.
{"formula": "Sr5Ni2Sb", "space_group": "I4/mcm", "property": "plasma frequency and Fermi velocity", "method": {"name": "r²SCAN", "program": "The DFT code and BoltzTraP2 26.3.1", "known_error": "In our tests on 28 metals, its plasma frequencies missed the measured ones by 13% in the median and were mostly too high, most of all in the magnets Fe and FeSn, at 1.7 and 2.6 times the measured."}, "notes": ["BoltzTraP2 interpolated the bands from 114 irreducible k-points. The sums over the Fermi surface are at 300 K, without spin–orbit coupling. The plasma frequency is Drude's, unscreened. All electrons are taken to have one mean free path λ, which isn't calculated. Correlations that make electrons heavier are left out.", "These are the figures of the magnetic order that is given, and can change much with that order."], "caution": "The crystal's structure or ground state is in some doubt; see the notes after the results.", "values": {"plasma_frequency_eV": 1.98, "rms_fermi_velocity_1e5_m_per_s": 2.66, "resistivity_times_mean_free_path_1e-16_ohm_m2": 36.5, "lowest_plasma_frequency_eV": 1.54, "highest_plasma_frequency_eV": 2.16, "resistivity_times_mean_free_path_along_best_axis_1e-16_ohm_m2": 30.5, "resistivity_times_mean_free_path_along_worst_axis_1e-16_ohm_m2": 60.3, "spin_polarisation_of_current_percent": -4}, "structure": {"cell": {"a": 8.203, "c": 15.385}, "sites": [["Sr", "4c", 0, 0, 0], ["Sr", "16l", 0.1734, 0.6734, 0.136], ["Ni", "8h", 0.4011, 0.9011, 0], ["Sb", "4a", 0, 0, 0.25]], "relaxed_in": "r²SCAN", "starting_structure": "a calculated one, made by putting other elements into a structure from the Materials Project or the Crystallography Open Database and relaxing it with the learned potential PET-OMat"}, "ground_state": {"method": "r²SCAN", "program": "dft", "energy_above_hull_meV_per_atom": 100, "magnetic_order": "ferromagnetic", "kind_of_order_is_decided_in_this_method": false}, "notes_on_the_results": {"notes": ["The plasma frequency is 2.16 eV in the ab plane and 1.54 along c, with a root mean square of 1.98.", "The resistivity times λ is 30.5 × 10⁻¹⁶ Ω m² in the ab plane and 60.3 along c, with a harmonic mean of 36.5.", "The mean plasma frequency is 1.37 eV for the majority spin and 1.42 eV for the minority spin, which add in squares. In these sums the two spins have 0.32 and 0.36 states per eV and atom, with root-mean-square velocities of 2.68 and 2.65 × 10⁵ m/s. With one relaxation time, the current's spin polarisation is 4%, in favour of the minority spin.", "The remaining notes are on the crystal's structure and ground state.", "The magnetic order is undecided, since no order with opposed spins was tried. DFT often gives a metal weak moments that the real one lacks, so this one's may not be real."]}, "run_times": {"this_property": ["r²SCAN single point with band energies, 8 runs (16 atoms, 200 k-points, spin-polarised): from 45 s (bands at 20 k-points) to 3.4 min (bands at 114 k-points) on 16 vCPUs, summing to 14 min.", "BoltzTraP2, band interpolation and Boltzmann transport, 3 runs (16 atoms): from 3 s (12 bands, 20 irreducible k-points) to 3 s (12 bands, 114 irreducible k-points) on 4 vCPUs (Intel Xeon), summing to 9 s.", "Together these used 3.6 vCPU-hours."]}}